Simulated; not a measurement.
{"formula": "Sr3Ga3TaSi2O14", "space_group": "P321", "property": "Seebeck coefficient against doping and temperature", "of": {"carriers": "electrons"}, "method": {"name": "Boltzmann equation at a constant relaxation time, on r²SCAN's bands with spin–orbit coupling", "program": "The DFT code and BoltzTraP2 26.3.1"}, "notes": ["BoltzTraP2 interpolated the bands from 71 k-points that symmetry leaves distinct, and misses further points near the edges by about 2 meV.", "Each mass is that of one parabolic band with as many electrons and the same conductivity or Seebeck coefficient.", "The values without an axis are for grains of all orientations side by side.", "While one sign of carrier conducts, the coefficient depends on how the relaxation time changes with energy, and not on its length. The second set of values has scattering in proportion to the density of states, which in doped crystals missed measurements by more, nearly always falling short, and sometimes had the wrong sign.", "Doping only moves the Fermi level in the static crystal's bands, which is crude at 10²¹ per cm³. Phonon drag and polarons are left out, and whether the crystal can be so doped or so heated isn't calculated.", "The remaining notes are on the crystal's structure and ground state.", "In a wide-gap oxide of Ti, V, Nb, Ta, Mo or W, the gap in r²SCAN is typically 0 to 15% below the measured edge of absorption, by our tests."], "caution": "Some of these results are doubtful; see the notes after them.", "values": {"net_doping_per_cm3": [1e+18, 1e+19, 1e+20, 1e+21], "seebeck_coefficient_microvolt_per_K": {"300 K": [-458, -264, -107, -42], "600 K": [-570, -374, -194, -74], "900 K": [-641, -444, -254, -97]}, "seebeck_coefficient_with_scattering_by_density_of_states_microvolt_per_K": {"300 K": [-395, -204, -50, -13], "600 K": [-489, -292, -111, -2], "900 K": [-554, -356, -166, -19]}, "seebeck_coefficient_by_axis_microvolt_per_K": {"a": {"300 K": [-447, -253, -88, 35], "600 K": [-532, -335, -147, 15], "900 K": [-584, -386, -192, -13]}, "c": {"300 K": [-465, -272, -118, -52], "600 K": [-591, -395, -216, -88], "900 K": [-664, -466, -276, -110]}}, "conductivity_over_relaxation_time_1e18_per_ohm_m_s": {"300 K": [0.038, 0.38, 3.3, 19], "600 K": [0.03, 0.3, 2.7, 16], "900 K": [0.023, 0.23, 2.1, 14]}, "conductivity_over_relaxation_time_by_axis_1e18_per_ohm_m_s": {"a": {"300 K": [0.024, 0.24, 1.9, 3.4], "600 K": [0.016, 0.16, 1.3, 3.3], "900 K": [0.0096, 0.095, 0.82, 2.8]}, "c": {"300 K": [0.066, 0.66, 6.2, 49], "600 K": [0.059, 0.59, 5.6, 42], "900 K": [0.049, 0.49, 4.7, 35]}}, "fermi_level_above_the_conduction_band_bottom_eV": {"300 K": [-0.07, -0.01, 0.09, 0.27], "600 K": [-0.21, -0.09, 0.05, 0.25], "900 K": [-0.39, -0.21, -0.02, 0.22]}, "conductivity_mass_in_electron_masses": {"300 K": [0.74, 0.75, 0.85, 1.5], "600 K": [0.92, 0.93, 1.0, 1.7], "900 K": [1.2, 1.3, 1.3, 2.1]}, "seebeck_mass_in_electron_masses": {"300 K": [0.76, 0.76, 0.84, 1.4], "600 K": [0.9, 0.91, 0.98, 1.3], "900 K": [1.0, 1.1, 1.1, 1.2]}, "highest_power_factor_over_relaxation_time_1e10_W_per_m_K2_s": {"300 K": 4.0, "600 K": 12, "900 K": 17}, "doping_at_that_power_factor_per_cm3": {"300 K": 6e+20, "600 K": 3e+20, "900 K": 4e+20}, "seebeck_coefficient_at_that_power_factor_microvolt_per_K": {"300 K": -56, "600 K": -127, "900 K": -163}, "with_a_coefficient_of_at_least_100_microvolt_per_K": {"highest_power_factor_over_relaxation_time_1e10_W_per_m_K2_s": {"300 K": 3.8}, "doping_at_that_power_factor_per_cm3": {"300 K": 7e+19}, "seebeck_coefficient_at_that_power_factor_microvolt_per_K": {"300 K": -127}}, "gap_of_these_bands_eV": 4.67}, "structure": {"cell": {"a": 8.306, "c": 5.079}, "sites": [["Sr", "3e", 0.4282, 0, 0], ["Ga", "3f", 0.7457, 0, 0.5], ["Ta", "1a", 0, 0, 0], ["Si", "2d", "1/3", "2/3", 0.5357], ["O", "2d", "1/3", "2/3", 0.2214], ["O", "6g", 0.0949, 0.2218, 0.2311], ["O", "6g", 0.167, 0.6927, 0.6692]], "relaxed_in": "r²SCAN", "starting_structure": "a measured one from the Crystallography Open Database"}, "ground_state": {"method": "r²SCAN", "program": "dft", "energy_above_hull_meV_per_atom": 0, "magnetic_order": "none"}, "notes_on_the_results": {"notes": ["The bands have a gap of 4.67 eV, against a gap of 4.70 eV without spin–orbit coupling.", "Within 0.3 eV of their bottom, the conduction bands have minima at Γ (one valley).", "The highest power factor is sought among the dopings of 10¹⁷ to 10²¹ per cm³ that give the coefficient the carriers' own sign, and leave the Fermi level within 0.5 eV of the gap. At 300 K its coefficient is under 100 μV/K in size, so the carriers' own conduction of heat would leave a poor thermoelectric."], "on_the_method": {"known_error": "In our only tests with gaps over 1 eV in r²SCAN, on three oxides and TiCoSb, whose gaps reach 2.2 eV, it fell short of all 14 measured coefficients, typically by a third."}}, "run_times": {"this_property": ["r²SCAN+SOC single point with band energies, 3 runs (23 atoms, 36 k-points): from 47 s (bands at 27 k-points) to 2.4 min (bands at 58 k-points) on 16 vCPUs (AMD EPYC), summing to 4.2 min.", "BoltzTraP2, band interpolation and Boltzmann transport (23 atoms, 38 bands, 71 irreducible k-points): 10 s on 4 vCPUs (AMD EPYC).", "BoltzTraP2, band interpolation and search for valleys (23 atoms, 38 bands, 71 irreducible k-points): 5 s on 4 vCPUs (Intel Xeon).", "Together these used 69 vCPU-minutes."]}}